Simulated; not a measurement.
{"title": "Later ligand exchange, on hydroxylated α-Al₂O₃(0001), with 15.3 bridging OH per nm²: first AlCl₃ monomer binds at O–H and loses Cl as HCl; and in this step the grafted group loses Cl as HCl to another O–H", "sort": "later ligand exchange", "process": "Steps of this sort occur in a precursor's half-cycle of atomic layer deposition. These molecules and this surface are one of many combinations that were calculated for comparison, and need not be a working process.", "equation": "O–H* + O–AlCl₂* → (O)₂AlCl* + HCl", "notation": "A star marks what is bound to the surface. The atoms before a grafted atom count the surface's hydrogens that its ligands have taken, and it may be bonded to more.", "surface": "hydroxylated α-Al₂O₃(0001), with 15.3 bridging OH per nm², carrying the product of O–H* + AlCl₃ → O–AlCl₂* + HCl. Its Al atom is bonded to one O and two OH of the face's own", "molecules": ["AlCl₃, aluminium trichloride", "HCl, hydrogen chloride"], "series": [{"series": "on several surfaces: first AlCl₃ monomer binds at X–H and loses Cl as HCl; and in this step the grafted group loses Cl as HCl to another X–H", "what_changes": "the surface", "here": "hydroxylated α-Al₂O₃(0001), with 15.3 bridging OH per nm²"}, {"series": "on hydroxylated α-Al₂O₃(0001), with 15.3 bridging OH per nm²: first MCl₃ binds at O–H and loses Cl as HCl; and in this step the grafted group loses Cl as HCl to another O–H", "what_changes": "the central atom M", "here": "Al"}, {"series": "on hydroxylated α-Al₂O₃(0001), with 15.3 bridging OH per nm²: first AlL₃ binds at O–H and loses L as HL; and in this step the grafted group loses L as HL to another O–H", "what_changes": "the ligand L", "here": "Cl"}, {"series": "on hydroxylated α-Al₂O₃(0001), with 15.3 bridging OH per nm²: AlCl₃ monomer loses one Cl after another, the first as it arrives from the gas", "what_changes": "the number of ligands already lost", "here": 1}], "method": {"slab": "The slab was cut from the bulk crystal, with 4 Al–O₃–Al layers, of which the lowest is held. Each outer Al was replaced by three H. Its back is bare and relaxed. The cell has r²SCAN+rVV10's own lattice constants. For this record DFT relaxed all but the 35 held atoms of the slab's 156 (Al₅₀H₂₀O₈₄Cl₂), in a periodic cell of 12.58 by 12.58 Å at 120° (1.37 nm²) that is 22.5 Å high.", "dft": "Plane-wave PAW DFT in our DFT code, with a cutoff of 540 eV (around which the plane waves fade out), the Γ point alone, Gaussian smearing of 0.01 eV and a dipole correction. Each gas is one molecule in a box, at the same cutoff. Structures were converged on r²SCAN+rVV10's own forces, to 0.03 eV/Å unless a doubt says otherwise, by our optimiser, in which a learned potential only chooses the next point. Each energy is then a single point with a search for lower electronic states, magnetic ones included. The values in HSE06-D3(BJ), rev-vdW-DF2, RPBE and ωB97M-V are such single points on r²SCAN+rVV10's structures, and not those methods' own minima or saddles. RPBE has no dispersion term, so can put a state that dispersion binds, as it does a large adsorbed molecule, far too high.", "search": "Paths were searched with the potential PET-MAD (PET-MAD-S 1.6, learned from r²SCAN without spin), with D3(BJ) added. From 18 choices of reacting atoms it relaxed 214 poses with the bonds half made, tried to climb from 33 of them to saddles, and drove the bonds from 20 other starts, and found 32 paths, repeats included. The choices were of these sorts: at an OH bonded to three Al, with that group's own hydrogen; at an OH bonded to two Al, with that group's own hydrogen; at an OH bonded to three Al, with the proton of a neighbour, an OH bonded to two Al; at an OH bonded to two Al, with the proton of a neighbour, an OH bonded to two Al; at an OH bonded to three Al, with the proton of a neighbour, an OH bonded to three Al. A second learned potential made 149 further searches for saddles. 6 of the lowest paths were then tried in DFT. The record gives one that runs downhill from the gas if there is one, and otherwise the lowest, preferring those without side reactions. Each saddle has a negative curvature in DFT, and was followed down on both sides. A lower path, or another reaction altogether, may exist.", "zero_point_terms": "They are harmonic, from the vibrations of 10 atoms at and around the reacting bonds, with all the others held. Each is for r²SCAN+rVV10's own states, and needn't suit a method whose value is between others.", "warnings": "The optimiser's points go through the program's interface for dynamics, which can warn of a trajectory's energy whenever the search jumps to an unrelated structure. A real change of electronic state at a given structure shows against its single point, and is then listed as a doubt."}, "known_errors": ["This sort of step missed our check against measurements. Against 4 measured apparent activation energies, of silanes with silica's OH and of water with Al–CH₃, with zero-point terms added, r²SCAN+rVV10 was off by 0.27 eV on average (31% of their mean size), and too low in 2. On the same structures the error was 0.26 eV (30%) in HSE06-D3(BJ), 0.28 eV (33%) in rev-vdW-DF2, 0.48 eV (56%) in RPBE. Of 5 differences over 0.3 eV between those cases, r²SCAN+rVV10 had the right sign in 3, and was off by 0.45 eV (55%) on average. One reference was measured in supercritical CO₂, and one is our slope through two measured rates. No barrier of a metal precursor, or on a nitride, was checked. As a rough test of energies, one molecule's ligand exchanges in r²SCAN+rVV10 released this share of a whole cycle's measured heat, which includes the film's condensation: 72% for Al₂O₃.", "In 97 random steps of this kind, searched with one potential, a second search with twice the tries found a path more than 0.1 eV lower, or one with no barrier, in 16, where barriers averaged 0.9 eV. Three slower ones hadn't ended, and neither search can find a mechanism that wasn't among its routes.", "On our structures, mostly of non-metals, VASP's single points repeated 133 of r²SCAN+rVV10's barriers to 0.008 eV on average (1% of their mean size), and 159 reaction energies to 0.012 eV (1%). A finer k-mesh moved such values by under 0.01 eV on average (under 1%), and by 0.17 eV at most.", "Energies are electronic ones, extrapolated to no smearing, with no zero-point, thermal or entropy terms and no spin–orbit coupling. They hold for this slab and coverage, and the slab's size wasn't varied for this case."], "reacting_bonds": {"site_and_mechanism": "at an OH bonded to three Al, with that group's own hydrogen", "bonds_to_form": ["H137–Cl156"], "bonds_to_break": ["O116–H137"], "bonds_free_to_break_or_stay": ["Al154–Cl156"]}, "outcome": "One saddle was found on the path. The path's largest rise is from the surface before the step to the products apart.", "values": [{"quantity": "barrier", "definition": "The energy of the saddle less that of the surface before the step.", "eV": {"r²SCAN+rVV10": 0.53, "HSE06-D3(BJ)": 0.55, "rev-vdW-DF2": 0.53, "RPBE": 0.55, "ωB97M-V": 0.62}, "agreement": "The slab's 4 methods with dispersion span 0.09 eV, or 17% of r²SCAN+rVV10's value.", "zero_point_term_to_add_eV": {"r²SCAN+rVV10": -0.1}}, {"quantity": "reverse barrier", "definition": "The energy of the saddle less that of the path's end.", "eV": {"r²SCAN+rVV10": 0.14, "HSE06-D3(BJ)": 0.13, "rev-vdW-DF2": 0.15, "RPBE": 0.2, "ωB97M-V": 0.2}, "agreement": "The slab's 4 methods with dispersion span 0.07 eV, or 50% of r²SCAN+rVV10's value.", "zero_point_term_to_add_eV": {"r²SCAN+rVV10": 0.0}}, {"quantity": "largest rise", "definition": "Each method's own largest rise from one state to a later one, between the reactants and the products, among the states that it calculated. In r²SCAN+rVV10 it's from the surface before the step to the products apart.", "eV": {"r²SCAN+rVV10": 0.87, "HSE06-D3(BJ)": 0.89, "rev-vdW-DF2": 0.79, "RPBE": 0.55, "ωB97M-V": 0.83}, "agreement": "The slab's 4 methods with dispersion span 0.10 eV, or 11% of r²SCAN+rVV10's value.", "zero_point_term_to_add_eV": {"r²SCAN+rVV10": -0.15}}, {"quantity": "reaction energy", "definition": "The energy of the products apart less that of the surface before the step. It's negative where the step releases energy. The surface after was relaxed from this path's end, and may not be in its lowest form.", "eV": {"r²SCAN+rVV10": 0.87, "HSE06-D3(BJ)": 0.89, "rev-vdW-DF2": 0.79, "RPBE": 0.33, "ωB97M-V": 0.83}, "agreement": "The slab's 4 methods with dispersion agree on the sign, and span 0.10 eV, or 11% of r²SCAN+rVV10's value. RPBE, without dispersion, has the same sign as r²SCAN+rVV10.", "zero_point_term_to_add_eV": {"r²SCAN+rVV10": -0.15}}, {"quantity": "reaction energy to the lowest product found", "definition": "The same equation's energy, to the lowest product of a separate search over sites and conformers, which a learned potential proposed and DFT relaxed. No path to that product was calculated. This case's series take this value. Its route or site, before it relaxed: at an OH bonded to three Al, with that group's own hydrogen. In it O124 is bonded to Al154, Al110 and Al103; Al154 is bonded to O124, O128, O116 and Cl156.", "eV": {"r²SCAN+rVV10": 0.79, "HSE06-D3(BJ)": 0.8, "rev-vdW-DF2": 0.71, "RPBE": 0.27, "ωB97M-V": 0.76}, "agreement": "The slab's 4 methods with dispersion agree on the sign, and span 0.09 eV, or 11% of r²SCAN+rVV10's value. RPBE, without dispersion, has the same sign as r²SCAN+rVV10."}, {"quantity": "reaction energy before anything leaves", "definition": "The energy of the path's end less that of the surface before the step.", "eV": {"r²SCAN+rVV10": 0.4, "HSE06-D3(BJ)": 0.42, "rev-vdW-DF2": 0.38, "RPBE": 0.35, "ωB97M-V": 0.42}, "agreement": "The slab's 4 methods with dispersion agree on the sign, and span 0.04 eV, or 10% of r²SCAN+rVV10's value. RPBE, without dispersion, has the same sign as r²SCAN+rVV10.", "zero_point_term_to_add_eV": {"r²SCAN+rVV10": -0.1}}, {"quantity": "desorption energy of what leaves", "definition": "The energy of the products apart less that of the path's end. It includes the surface's relaxation afterwards, and no barrier to it was searched for.", "eV": {"r²SCAN+rVV10": 0.47, "HSE06-D3(BJ)": 0.46, "rev-vdW-DF2": 0.41, "RPBE": -0.03, "ωB97M-V": 0.41}, "agreement": "The slab's 4 methods with dispersion agree on the sign, and span 0.06 eV, or 13% of r²SCAN+rVV10's value.", "zero_point_term_to_add_eV": {"r²SCAN+rVV10": -0.05}}], "rate_constants": {"about": "log₁₀ of rates in s⁻¹ over one saddle at one site, by harmonic transition-state theory. Each takes its method's energies, and r²SCAN+rVV10's quantum vibrations of the atoms that the zero-point terms cover, with those under 50 cm⁻¹ raised to that. The spread is that of the methods with dispersion. It isn't the whole error, since tunnelling, other paths, anharmonic motion and the other atoms' entropy are left out. None is given where a barrier is too low for the theory, or from a molecule that the method binds by under 3kT. They haven't been checked against measurements, and aren't rates of growth or etching.", "tables": [{"of": "From the surface before the step over the saddle. The products lie above this saddle, so the whole step can be far slower.", "rates": [{"celsius": 100, "log10_per_second": {"r²SCAN+rVV10": 6.7, "HSE06-D3(BJ)": 6.5, "rev-vdW-DF2": 6.8, "RPBE": 6.5, "ωB97M-V": 5.6}, "spread_in_decades": 1.2}, {"celsius": 200, "log10_per_second": {"r²SCAN+rVV10": 7.9, "HSE06-D3(BJ)": 7.8, "rev-vdW-DF2": 8.0, "RPBE": 7.8, "ωB97M-V": 7.0}, "spread_in_decades": 1.0}, {"celsius": 300, "log10_per_second": {"r²SCAN+rVV10": 8.7, "HSE06-D3(BJ)": 8.6, "rev-vdW-DF2": 8.8, "RPBE": 8.6, "ωB97M-V": 8.0}, "spread_in_decades": 0.8}, {"celsius": 400, "log10_per_second": {"r²SCAN+rVV10": 9.3, "HSE06-D3(BJ)": 9.2, "rev-vdW-DF2": 9.3, "RPBE": 9.2, "ωB97M-V": 8.7}, "spread_in_decades": 0.6}]}, {"of": "Backwards from the path's end over the saddle. The molecule can desorb instead, so this doesn't rank gases by how readily they react.", "rates": [{"celsius": 100, "log10_per_second": {"r²SCAN+rVV10": 10.0, "HSE06-D3(BJ)": 10.1, "rev-vdW-DF2": 9.8, "RPBE": null, "ωB97M-V": 9.2}, "spread_in_decades": 0.9}, {"celsius": 200, "log10_per_second": {"r²SCAN+rVV10": 10.4, "HSE06-D3(BJ)": 10.5, "rev-vdW-DF2": 10.2, "RPBE": null, "ωB97M-V": 9.7}, "spread_in_decades": 0.8}, {"celsius": 300, "log10_per_second": {"r²SCAN+rVV10": 10.6, "HSE06-D3(BJ)": 10.7, "rev-vdW-DF2": 10.5, "RPBE": null, "ωB97M-V": 10.1}, "spread_in_decades": 0.6}, {"celsius": 400, "log10_per_second": {"r²SCAN+rVV10": 10.8, "HSE06-D3(BJ)": 10.8, "rev-vdW-DF2": 10.6, "RPBE": null, "ωB97M-V": 10.3}, "spread_in_decades": 0.5}]}]}, "notes": ["O116–H137 parted between intermediate 1 and the path's end, along a rough scan that rose by 0.01 eV at most and stayed below the highest saddle.", "Where two minima follow each other on the path, the saddle between them wasn't located. They can differ in conformation or in bonding."], "states": {"about": "All of these are r²SCAN+rVV10's, unless a key names another method. An atom's number is its place in the cell, and a bonded neighbour is any atom within about 1.3 times the sum of the covalent radii, which at a saddle can be a mere contact. Energies count from the surface before the step, with any arriving gas far away. An imaginary wavenumber is from DFT's curvature along a direction that the optimiser's model gave, so its size is a lower limit. Stiff vibrations are the harmonic ones above 1300 cm⁻¹, of the atoms around the reacting bonds alone. A slab's gap and edges are those of the whole thin slab at its k-points, surface states and underside included, so they aren't the material's own. Where a molecule has no bound empty level, its LUMO is a state of its box. The dipole is the whole cell's, and is positive where its positive end is on top.", "in_order": [{"state": "the surface before the step", "is": "a minimum", "energy_eV": 0.0, "lengths_Å": {"H137–Cl156": 4.21, "O116–H137": 0.97, "Al154–Cl156": 2.26}, "stiff_vibrations_per_cm": [3593, 3658], "bonded_neighbours_Å": {"O116": "H137 0.97, Al112 1.88, Al154 1.92, Al102 2.19", "H137": "O116 0.97", "Al154": "O128 1.73, O116 1.92, O124 1.97, Cl156 2.26, Cl155 2.29", "Cl156": "Al154 2.26"}, "bader_charges_e": {"O116": -1.52, "H137": 0.62, "Al154": 2.55, "Cl156": -0.83}, "gap_eV": {"r²SCAN+rVV10": 5.34, "HSE06-D3(BJ)": 6.0}, "band_edges_from_the_vacuum_eV": {"r²SCAN+rVV10": {"highest_filled": -6.87, "lowest_empty": -1.53}, "HSE06-D3(BJ)": {"highest_filled": -7.49, "lowest_empty": -1.49}}, "dipole_e_Å": -0.23}, {"state": "the path's start", "is": "a minimum", "energy_eV": 0.0, "lengths_Å": {"H137–Cl156": 2.32, "O116–H137": 0.97, "Al154–Cl156": 2.29}}, {"state": "the saddle", "is": "a saddle", "energy_eV": 0.53, "lengths_Å": {"H137–Cl156": 1.65, "O116–H137": 1.13, "Al154–Cl156": 3.39}, "angles_deg": {"O116–H137–Cl156": 167, "Al154–Cl156–H137": 37}, "imaginary_wavenumber_per_cm": 48, "stiff_vibrations_per_cm": [1444, 3713], "bonded_neighbours_Å": {"O116": "H137 1.13, Al154 1.79, Al112 1.87, Al102 2.14", "H137": "O116 1.13, Cl156 1.65", "Al154": "O128 1.71, O116 1.79, O124 1.84, Cl155 2.14", "Cl156": "H137 1.65"}, "bader_charges_e": {"O116": -1.59, "H137": 0.56, "Al154": 2.56, "Cl156": -0.73}, "gap_eV": {"r²SCAN+rVV10": 4.41, "HSE06-D3(BJ)": 5.07}, "dipole_e_Å": -0.45}, {"state": "intermediate 1", "is": "a minimum", "energy_eV": 0.44, "lengths_Å": {"H137–Cl156": 1.72, "O116–H137": 1.11, "Al154–Cl156": 3.74}}, {"state": "the path's end", "is": "a minimum", "energy_eV": 0.4, "lengths_Å": {"H137–Cl156": 1.33, "O116–H137": 1.78, "Al154–Cl156": 3.87}, "stiff_vibrations_per_cm": [2269, 3747], "bonded_neighbours_Å": {"O116": "Al154 1.73, Al112 1.82, Al102 1.98", "H137": "Cl156 1.33", "Al154": "O128 1.71, O116 1.73, O124 1.84, Cl155 2.14", "Cl156": "H137 1.33"}, "bader_charges_e": {"O116": -1.68, "H137": 0.4, "Al154": 2.56, "Cl156": -0.45}, "gap_eV": {"r²SCAN+rVV10": 5.4, "HSE06-D3(BJ)": 6.19}, "dipole_e_Å": -0.03}, {"state": "the surface after the step", "is": "a minimum", "stiff_vibrations_per_cm": [3758], "bonded_neighbours_Å": {"O116": "Al154 1.71, Al112 1.79, Al102 1.90", "Al154": "O116 1.71, O128 1.72, O124 1.85, Cl155 2.15"}, "bader_charges_e": {"O116": -1.72, "Al154": 2.56}, "gap_eV": {"r²SCAN+rVV10": 5.31, "HSE06-D3(BJ)": 6.06}, "band_edges_from_the_vacuum_eV": {"r²SCAN+rVV10": {"highest_filled": -6.36, "lowest_empty": -1.05}, "HSE06-D3(BJ)": {"highest_filled": -7.12, "lowest_empty": -1.06}}, "dipole_e_Å": 0.24}, {"state": "the leaving gas", "is": "a molecule of HCl", "lengths_Å": {"H137–Cl156": 1.28}, "stiff_vibrations_per_cm": [2970], "bonded_neighbours_Å": {"H137": "Cl156 1.28", "Cl156": "H137 1.28"}, "bader_charges_e": {"H137": 0.29, "Cl156": -0.29}, "homo_lumo_gap_eV": {"r²SCAN+rVV10": 7.77, "HSE06-D3(BJ)": 8.29}}]}, "structures": {"about": "Positions in Å of the reacting groups and the atoms that hold them, with the vacuum along +z. The slab is periodic in its plane, so two bonded atoms may be printed a cell apart. The minima and saddles are r²SCAN+rVV10's.", "the path's start": "Al102 6.27 3.58 11.32; Al112 7.18 6.27 11.71; O116 6.00 5.23 12.74; O124 4.22 7.29 12.67; O128 3.20 4.67 12.61; H137 6.49 4.75 13.44; Al154 4.31 5.55 13.59; Cl155 3.19 6.67 15.22; Cl156 5.11 4.13 15.20", "the saddle": "Al102 6.29 3.59 11.35; Al112 7.17 6.24 11.74; O116 6.01 5.18 12.76; O124 4.19 7.36 12.67; O128 3.20 4.67 12.59; H137 6.47 4.77 13.71; Al154 4.39 5.65 13.33; Cl155 3.83 6.14 15.33; Cl156 6.78 4.17 15.22", "the path's end": "Al102 6.29 3.63 11.42; Al112 7.17 6.21 11.75; O116 6.04 5.13 12.68; O124 4.18 7.33 12.69; O128 3.19 4.66 12.58; H137 6.94 4.86 14.19; Al154 4.47 5.60 13.25; Cl155 4.17 5.82 15.35; Cl156 7.64 4.82 15.32"}, "run_times": ["search for the lowest product with the learned potential PET-MAD and D3(BJ), 2 runs (156 to 158 atoms): 340 to 812 s each on 16 vCPUs (AMD EPYC, Intel Xeon).", "first guesses at the step's saddles with the learned potential PET-MAD and D3(BJ), 2 runs (156 to 158 atoms): 553 to 591 s each on 16 vCPUs (AMD EPYC, Intel Xeon).", "relaxations with a learned potential, and not DFT, 2 runs (154 to 156 atoms): 13 to 36 s each on one shared H100.", "checks of the proposed structures with the learned potential PET-MAD and D3(BJ), 3 runs (156 to 158 atoms): 36 to 123 s each on 8 vCPUs (AMD EPYC, Intel Xeon).", "r²SCAN+rVV10 relaxation in our DFT code, with the learned potential PET-MAD choosing the steps, 11 runs (154 to 156 atoms): 35 to 83 s each on 16 vCPUs (AMD EPYC).", "r²SCAN+rVV10 single point in our DFT code, with a search for lower electronic states, 16 runs (154 to 156 atoms): 39 to 75 s each on 16 vCPUs (AMD EPYC).", "r²SCAN+rVV10 relaxation of a molecule in our DFT code, with the learned potential PET-MAD choosing the steps, 2 runs (2 to 4 atoms): 16 to 19 s each on 8 vCPUs (AMD EPYC).", "r²SCAN+rVV10 single point of a molecule in our DFT code, with a search for lower electronic states, 2 runs (2 to 4 atoms): 17 to 26 s each on 8 vCPUs (AMD EPYC).", "search for the step's paths with the learned potential PET-MAD and D3(BJ) (156 atoms): 4,180 s on 16 vCPUs (Intel Xeon).", "searches for saddles and their ends with a learned potential, and not DFT, 3 runs (156 atoms): 17 to 188 s each on one shared H100.", "turning groups about their bonds, with no energies: 2 s on 4 vCPUs (AMD EPYC).", "r²SCAN+rVV10 search for saddles and their ends in our DFT code, with the learned potential PET-MAD choosing the steps (156 atoms): 1,055 s on 16 vCPUs (AMD EPYC).", "rev-vdW-DF2 single point in our DFT code, with a search for lower electronic states, 2 runs (154 to 156 atoms): 49 to 51 s each on 16 vCPUs (AMD EPYC).", "RPBE single point in our DFT code, with a search for lower electronic states, 2 runs (154 to 156 atoms): 36 to 40 s each on 16 vCPUs (AMD EPYC).", "HSE06-D3(BJ) single point in our DFT code, with a search for lower electronic states, 2 runs (154 to 156 atoms): 14 to 18 s each on one H200.", "ωB97M-V single point in our DFT code, with a search for lower electronic states, 2 runs (154 to 156 atoms): 21 to 30 s each on one H200.", "rev-vdW-DF2 single point of a molecule in our DFT code, with a search for lower electronic states (2 atoms): 17 s on 8 vCPUs (AMD EPYC).", "RPBE single point of a molecule in our DFT code, with a search for lower electronic states (2 atoms): 9 s on 8 vCPUs (AMD EPYC).", "HSE06-D3(BJ) single point of a molecule in our DFT code, with a search for lower electronic states (2 atoms): 15 s on 8 vCPUs (AMD EPYC).", "ωB97M-V single point of a molecule in our DFT code, with a search for lower electronic states (2 atoms): 52 s on 8 vCPUs (AMD EPYC).", "rev-vdW-DF2 single points on 3 structures in our DFT code, with a search for lower electronic states (156 atoms): 138 s on 16 vCPUs (AMD EPYC).", "RPBE single points on 3 structures in our DFT code, with a search for lower electronic states (156 atoms): 99 s on 16 vCPUs (AMD EPYC).", "HSE06-D3(BJ) single points on 3 structures in our DFT code, with a search for lower electronic states (156 atoms): 46 s on one H200.", "ωB97M-V single points on 3 structures in our DFT code, with a search for lower electronic states (156 atoms): 60 s on one H200.", "r²SCAN+rVV10 force constants by finite differences in our DFT code, 4 runs (154 to 156 atoms): 356 to 591 s each on 16 vCPUs (AMD EPYC).", "r²SCAN+rVV10 force constants by finite differences in our DFT code (2 atoms): 48 s on 8 vCPUs (AMD EPYC)."]}